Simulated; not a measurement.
{"formula": "CsYAuTe3", "space_group": "Cmcm", "property": "Mössbauer parameters", "of": {"nucleus": "197Au"}, "method": {"name": "r²SCAN+rVV10", "program": "dft", "known_error": "Those of linear gold(I) were 11 to 38% too small, and those of square-planar gold(III) up to 1.9 mm/s off, most of all where the measured one is near zero."}, "notes": ["Spin–orbit coupling is left out, which can move the gradients at and beside Au and Te. In our tests it moved some heavy elements' by next to nothing, and Bi's in Bi₂Se₃ by over half."], "values": {"sites": {"Au": {"isomer_shift_mm_per_s": null, "quadrupole_splitting_mm_per_s": -1.05, "Vzz_1e21_V_per_m2": -9.0, "asymmetry": 0.78, "Vzz_axis": "along c"}}}, "structure": {"cell": {"a": 4.218, "b": 17.435, "c": 11.331}, "sites": [["Cs", "4c", 0, 0.2488, 0.25], ["Y", "4a", 0, 0, 0], ["Au", "4c", 0, 0.536, 0.25], ["Te", "4c", 0, 0.9325, 0.25], ["Te", "8f", 0, 0.3761, 0.5496]], "relaxed_in": "r²SCAN+rVV10", "starting_structure": "a calculated one from the Open Quantum Materials Database"}, "ground_state": {"method": "r²SCAN+rVV10", "program": "dft", "energy_above_hull_meV_per_atom": 50, "magnetic_order": "none"}, "notes_on_the_results": {"notes": ["The parameters are for atoms at rest. Velocities are for the γ ray of 77.3 keV. The splitting has the sign of eQVzz, for the ground level's tabulated quadrupole moment Q of +547 mb (Stone, IAEA, INDC(NDS)-0833, 2021).", "At Au the isomer shift comes out as +0.12 mm/s.", "By Löwdin's projections in the DFT code, Au's d orbitals hold 9.68 electrons, and dxy + dx²−y² − (dxz + dyz)/2 − dz² is −0.02, with z along the axis of Vzz. These counts move charge from anions to cations, so they compare only between sites with like neighbours, and to about 0.03 electron. A positive imbalance makes Vzz more positive, but uneven p orbitals, which aren't counted, often outweigh it.", "The isomer shift is against a source in Pt, from the density at the nucleus by a straight line that is fitted to the measured shifts of 12 sites. It misses those by nearly a fifth of their range, so the shift isn't given as a value."]}, "run_times": {"this_property": ["r²SCAN+rVV10 single point with electric field gradients (12 atoms, 450 k-points): 63 s on 4 vCPUs (Intel Xeon).", "r²SCAN+rVV10 single point with electric field gradients on a coarser k-mesh as a check (12 atoms, 240 k-points): 91 s on 4 vCPUs (Intel Xeon).", "r²SCAN+rVV10 single point (12 atoms, 240 k-points): 41 s on 16 vCPUs (Intel Xeon).", "Together these used 21 vCPU-minutes."]}}